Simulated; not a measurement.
{"formula": "HfZrNiAs", "space_group": "P2_1/m", "property": "orbital make-up of the electronic states", "method": {"name": "r²SCAN, with Löwdin's projections of the states", "program": "our DFT code", "known_error": "In our tests on 61 crystals, our DFT code and VASP agreed within 0.05 eV on a centre and 1 point on a share nine times in ten, but another choice of orbitals often changes a share by 10 to 60% of itself, and typically moves a centre by 0.1 eV, or by 0.3 for an early metal's d and 0.7 for a metal's p."}, "notes": ["Our DFT code projects the states on free atoms' orbitals, made orthogonal by Löwdin's method, and our own script averages over energy, so counts and shares are approximate.", "A shell's centre is the mean energy of the middle 80% of its filled states, over all its element's atoms, and its marks are the means around their 10% and 90% points. Its count includes its share of the bonds, so a formally empty shell has one too.", "Energies are from the Fermi level, and states are counted down to −12 eV, or −17 for Hf 5d, Zr 4d, As 4s and As 4p. A shell may have gaps between its marks, so its centre is a mean and needn't be a level. Weight in a distant band can pull a mark far out, and the centre too.", "Densities of states are of both spins, and are converged to about 5%, except beside narrow peaks and in dips. Those at the Fermi level are averaged over about 0.1 eV, so beside a steep edge they take in its tail.", "The rest of the states lies in shells that aren't named, such as most elements' outer s, or in no orbital, as between the atoms. Most metals' empty p shells aren't projected on, so their neighbours' counts and shares take in part of that weight.", "These states are calculated without spin–orbit coupling, which would split Hf 5d."], "structure": {"cell": {"a": 5.278, "b": 3.683, "c": 7.578, "beta": 109.61}, "sites": [["Hf", "2e", 0.2298, 0.25, 0.4336], ["Zr", "2e", 0.7077, 0.25, 0.9217], ["Ni", "2e", 0.6396, 0.25, 0.3017], ["As", "2e", 0.1371, 0.25, 0.7889]], "relaxed_in": "r²SCAN", "starting_structure": "a calculated one from the Open Quantum Materials Database"}, "values": {"filled_shells": {"Hf 5d": {"electrons_per_atom": 3.1, "centre_eV": -2.34, "lower_mark_eV": -6.0, "upper_mark_eV": -0.5}, "Zr 4d": {"electrons_per_atom": 3.2, "centre_eV": -2.15, "lower_mark_eV": -6.1, "upper_mark_eV": -0.4}, "Ni 3d": {"electrons_per_atom": 8.8, "centre_eV": -2.4, "lower_mark_eV": -3.6, "upper_mark_eV": -1.3}, "As 4s": {"electrons_per_atom": 1.5, "centre_eV": -12.2, "lower_mark_eV": -12.7, "upper_mark_eV": -8.4}, "As 4p": {"electrons_per_atom": 3.8, "centre_eV": -4.29, "lower_mark_eV": -6.1, "upper_mark_eV": -1.5}}, "states_at_the_fermi_level_per_eV_per_atom": 0.48, "mean_states_per_eV_per_atom_in_ranges_from_the_fermi_level": {"−1.5 to 0 eV": 0.72, "−0.3 to 0 eV": 0.54, "0 to 0.3 eV": 0.64, "0 to 1.5 eV": 0.51}, "shares_at_the_fermi_level_percent": {"Zr 4d": 38, "Hf 5d": 30, "Ni 3d": 19, "As 4p": 3, "the rest": 10}, "states_at_the_fermi_level_per_eV_per_atom_of_its_element": {"Hf 5d": 0.56, "Zr 4d": 0.72, "Ni 3d": 0.36, "As 4s": 0.007, "As 4p": 0.063}}, "ground_state": {"method": "r²SCAN", "program": "our DFT code", "energy_above_hull_meV_per_atom": 3, "magnetic_order": "none"}, "notes_on_the_results": {"notes": ["Within 1.5 eV of the Fermi level the density of states, per eV and atom and averaged over about 0.1 eV, is highest (1.02) at −0.60 eV. Within 1.5 eV of the Fermi level it is lowest (0.31) at +1.40 eV."]}, "run_times": {"this_property": ["Our DFT code, r²SCAN single point with density of states (8 atoms, 350 k-points, 2,106-point k-mesh for the density of states): 38 s on 16 vCPUs (AMD EPYC)."]}}